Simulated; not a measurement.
{"formula": "GaGe2Si", "space_group": "I-42d", "property": "plasma frequency and Fermi velocity", "method": {"name": "r²SCAN", "program": "The DFT code and BoltzTraP2 26.3.1", "known_error": "In our tests on 28 metals, its plasma frequencies missed the measured ones by 13% in the median and were mostly too high, most of all in the magnets Fe and FeSn, at 1.7 and 2.6 times the measured."}, "notes": ["BoltzTraP2 interpolated the bands from 114 irreducible k-points. The sums over the Fermi surface are at 300 K, without spin–orbit coupling. The plasma frequency is Drude's, unscreened. All electrons are taken to have one mean free path λ, which isn't calculated. Correlations that make electrons heavier are left out."], "values": {"plasma_frequency_eV": 4.69, "rms_fermi_velocity_1e5_m_per_s": 6.06, "resistivity_times_mean_free_path_1e-16_ohm_m2": 15.7, "lowest_plasma_frequency_eV": 4.54, "highest_plasma_frequency_eV": 4.99, "resistivity_times_mean_free_path_along_best_axis_1e-16_ohm_m2": 14.5, "resistivity_times_mean_free_path_along_worst_axis_1e-16_ohm_m2": 16.3}, "structure": {"cell": {"a": 5.647, "c": 11.159}, "sites": [["Ga", "4a", 0, 0, 0], ["Ge", "8d", 0.2598, 0.25, 0.125], ["Si", "4b", 0, 0, 0.5]], "relaxed_in": "r²SCAN", "starting_structure": "a calculated one from the Alexandria database"}, "ground_state": {"method": "r²SCAN", "program": "dft", "energy_above_hull_meV_per_atom": 103, "magnetic_order": "none"}, "notes_on_the_results": {"notes": ["The plasma frequency is 4.54 eV in the ab plane and 4.99 along c, with a root mean square of 4.69. On their own k-mesh, these sums have 0.51 states per eV and atom at the Fermi level.", "The resistivity times λ is 16.3 × 10⁻¹⁶ Ω m² in the ab plane and 14.5 along c, with a harmonic mean of 15.7."]}, "run_times": {"this_property": ["r²SCAN single point with band energies, 2 runs (8 atoms, 245 k-points): 20 s (bands at 50 k-points) and 23 s (bands at 114 k-points) on 4 vCPUs.", "r²SCAN single point with band energies (8 atoms, 245 k-points, bands at 320 k-points): 11 s on 16 vCPUs (AMD EPYC).", "BoltzTraP2, band interpolation and Boltzmann transport, 2 runs (8 atoms, 4 bands): 10 s (50 irreducible k-points) and 10 s (114 irreducible k-points) on 4 vCPUs (AMD EPYC).", "Together these used 7.1 vCPU-minutes."]}}